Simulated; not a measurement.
{"formula": "PdGa", "space_group": "P2_13", "property": "sound speeds, the Debye temperature, and rough estimates of the thermal conductivity", "method": {"name": "Christoffel's equation for sound, starting from the crystal as relaxed in BLYP", "program": "dft", "run_in": "BLYP", "by_quantity": ["Debye temperature, longitudinal speed of sound, transverse speed of sound: BLYP, from the elastic constants"], "in_general": "The elastic constants, from strained cells in the ground state's own method, give the speeds and the Debye temperature. Cahill's model gives the conductivity of a glass, and Slack's formula a rough one for the crystal, with no scattering calculated and the anharmonicity guessed from Poisson's ratio. In our test on 51 measured crystals, with r²SCAN's elastic constants, Slack's was typically off by a factor of 2.6, either way. The ground state's own program gives the stresses. Our own scripts fit the elastic constants to them, and apply the published formulas."}, "structure": {"cell": {"a": 5.097}, "sites": [["Pd", "4a", 0.3692, 0.3692, 0.3692], ["Ga", "4a", 0.6612, 0.6612, 0.6612]], "relaxed_in": "BLYP", "starting_structure": "a measured one from the Crystallography Open Database"}, "values": {"longitudinal_sound_speed_of_a_polycrystal_in_km/s": 3.63, "shear_sound_speed_of_a_polycrystal_in_km/s": 1.92, "Debye_mean_of_the_sound_speeds_in_km/s": 2.14, "highest_sound_speed_in_any_direction_in_km/s": 3.72, "lowest_sound_speed_in_any_direction_in_km/s": 1.74, "acoustic_impedance_of_a_polycrystal_in_MRayl": 32.1, "Debye_temperature_from_the_elastic_constants_in_K": 250, "least_lattice_thermal_conductivity_at_300_K_by_Cahill's_model_in_W/(m_K)": 0.61, "lattice_thermal_conductivity_at_300_K_by_Slack's_formula_in_W/(m_K)": null}, "notes_on_the_results": {"notes": ["Sound, from the elastic constants by the DFT code's BLYP: in a polycrystal 3.63 km/s lengthwise and 1.92 in shear, from a bulk modulus of 73.0 GPa, a shear modulus of 32.6 GPa and a density of 8.84 g/cm³. Its acoustic impedance is 32.1 MRayl.", "The three waves' speeds in km/s are 3.51, 2.05 and 2.05 along a. Over all directions they range from 1.74 to 3.72.", "Debye temperature: 250 K, from a mean speed of 2.14 km/s, which is over the single crystal's directions and weights the slowest waves most.", "Cahill's model gives 0.61 W/(m K) at 300 K for the conductivity that its lattice would have as a glass, which is roughly the least that it could have.", "In BLYP it is a metal, whose electrons carry and scatter heat, so Slack's estimate is left out."]}, "run_times": {"this_calculation": ["BLYP relaxation in a fixed cell for the elastic constants, 2 runs (8 atoms, 13×13×13 k-mesh): 79 s (4 steps) and 96 s (5 steps) on 16 vCPUs (AMD EPYC)."]}}